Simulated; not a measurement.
{"formula": "Y2AsS", "space_group": "R-3m", "property": "electric field gradients and quadrupole couplings", "method": {"name": "r²SCAN", "program": "dft", "known_error": "In our tests on 74 crystals, 83 quadrupole couplings of various elements lay typically 10% from the measured ones, and within 25% four times in five, though small ones can be far off."}, "notes": ["The gradients are for atoms at rest. Vzz is the tensor's principal value of largest size. A coupling is the size of eQVzz/h, for the isotope's tabulated quadrupole moment Q (Stone, IAEA, INDC(NDS)-0833, 2021)."], "caution": "Some of these results are doubtful; see the notes after them.", "values": {"sites": {"Y": {"Vzz_1e21_V_per_m2": 0.53, "asymmetry": 0.0}, "As": {"Vzz_1e21_V_per_m2": 1.62, "asymmetry": 0.0, "Vzz_axis": "along c", "isotope": "75As", "quadrupole_coupling_size_MHz": 12.2, "highest_NQR_line_MHz": 6.09}, "S": {"Vzz_1e21_V_per_m2": -1.22, "asymmetry": 0.0, "isotope": "33S", "quadrupole_coupling_size_MHz": 2.06, "highest_NQR_line_MHz": 1.03}}}, "structure": {"cell": {"a": 4.027, "c": 19.596}, "sites": [["Y", "6c", 0, 0, 0.2499], ["As", "3a", 0, 0, 0], ["S", "3b", 0, 0, 0.5]], "relaxed_in": "r²SCAN", "starting_structure": "a calculated one from the Materials Project"}, "ground_state": {"method": "r²SCAN", "program": "dft", "energy_above_hull_meV_per_atom": 2, "magnetic_order": "none"}, "notes_on_the_results": {"notes": ["By Löwdin's projections, As's p orbital along the axis of Vzz holds 1.36 electrons, and the two across it 1.36 each on average. These counts move charge from anions to cations, so they compare only between sites with like neighbours, and to about 0.03 electron. In our tests an imbalance of under 0.2 electron followed the gradient poorly.", "At Y and S, a coarser mesh of k-points may change the gradient by up to a quarter, or by 0.04 × 10²¹ V/m² where it is small."]}, "run_times": {"this_property": ["r²SCAN single point with electric field gradients (4 atoms, 10,976 k-points): 15 s on 16 vCPUs (AMD EPYC).", "r²SCAN single point with electric field gradients (4 atoms, 4,000 k-points): 19 s on 4 vCPUs (AMD EPYC).", "r²SCAN single point (4 atoms, 2,704 k-points): 21 s on 4 vCPUs (AMD EPYC).", "Together these used 6.7 vCPU-minutes."]}}